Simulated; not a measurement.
{"formula": "MgIrNbO6", "space_group": "P4_2nm", "property": "Bader charges", "method": {"name": "r²SCAN, with Bader's analysis of the density", "program": "our DFT code", "known_error": "In our tests on over 100 crystals, our DFT code's and VASP's mean charges of an element differed by 0.01 e in the median, and by about 0.3 e at most, in perchlorates, where our DFT code's match a calculation with all the electrons."}, "notes": ["A Bader charge is not an oxidation state: in a salt it's usually smaller, and in an alloy it also counts how the atoms share the space.", "Our own script averages the atoms' charges, and gives any maximum of the density on a bond between two like atoms of a non-metal or metalloid to those atoms.", "The values leave out spin–orbit coupling.", "The remaining notes are on the crystal's structure and ground state.", "The magnetic orders were compared without spin–orbit coupling, which is strong on Ir, and can change which is lowest.", "r²SCAN can choose the wrong magnetic order, or give one to a crystal that really has none."], "caution": "The crystal's structure or ground state is in some doubt; see the notes after the results.", "values": {"mean_charges_e": {"Mg": 1.77, "Ir": 2.13, "Nb": 2.89, "O": -1.13}, "mean_basin_volumes_Å3": {"Mg": 4.7, "Ir": 11.2, "Nb": 9.0, "O": 12.5}}, "structure": {"cell": {"a": 4.646, "c": 9.26}, "sites": [["Mg", "2a", 0, 0, 0], ["Ir", "2a", 0, 0, 0.3314], ["Nb", "2a", 0, 0, 0.6641], ["O", "4c", 0.1899, 0.1899, 0.4991], ["O", "4c", 0.1993, 0.1993, 0.1736], ["O", "4c", 0.2085, 0.2085, 0.8244]], "relaxed_in": "r²SCAN", "starting_structure": "a calculated one from the Alexandria database"}, "ground_state": {"method": "r²SCAN", "program": "our DFT code", "energy_above_hull_meV_per_atom": 86, "magnetic_order": "antiferromagnetic"}, "notes_on_the_results": {"notes": ["The remaining notes are on the crystal's structure and ground state.", "The ground state's band edges weren't searched for again with spin–orbit coupling, so its gap with that may be too wide.", "Without a U, the gap in r²SCAN of a compound with moments on an open d shell can be several times too narrow.", "By the formula's charges, its Ir has four 5d electrons, and in an octahedron spin–orbit coupling usually leaves such an ion with no moment (J = 0). So the real crystal may well have no moments on Ir, and no order of them. In our tests K₂OsBr₆ and Ba₂YIrO₆ kept their moments even with the coupling, though both are really non-magnetic (Warzanowski et al., doi:10.1103/PhysRevB.108.125120, 2023; and Hammerath et al., arXiv:1707.06027, 2017)."]}, "run_times": {"this_property": ["Our DFT code, r²SCAN single point with Bader charges (36 atoms, 100 k-points, spin-polarised): 33 s on 16 vCPUs (AMD EPYC)."]}}